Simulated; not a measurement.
{"formula": "MgBeTe2", "space_group": "P-4m2", "property": "large polarons", "method": {"name": "r²SCAN+rVV10, by Fröhlich's model and Feynman's solution of it, from the band masses, the Born charges and the vibrations at Γ, with the response to a field in r²SCAN", "program": "dft", "known_error": "In our tests on six simple semiconductors and halides, the electrons' coupling lay within 20% of the value that follows from measurements in five (listed by Devreese, arXiv:cond-mat/0004497) and was half of it in CuCl (whose measured phonon we took from memory), and holes, edges of d or f bands and compounds of Pb, Bi or Po weren't tested."}, "notes": ["Spin–orbit coupling is left out. Where an edge is made of the levels of Te, other than s levels, it can change that carrier's mass severalfold, and the other values change with the mass.", "Masses are in electron masses, at the polar phonons' energy from each band edge, and α is the Fröhlich coupling. The model leaves out short-range forces, which can trap a carrier whatever its α.", "Here k is in the reciprocal vectors of the cell that is given.", "The remaining notes are on the crystal's structure and ground state.", "The gap in r²SCAN+rVV10 is typically 20 to 30% too narrow, by our tests.", "With spin–orbit coupling a gap in r²SCAN+rVV10 is usually too narrow, so it needn't be nearer the real one than the gap without."], "values": {"electron_frohlich_coupling": null, "electron_polaron_binding_meV": null, "electron_polaron_mass_m_e": null, "hole_frohlich_coupling": 0.664, "hole_polaron_binding_meV": 29, "hole_polaron_mass_m_e": 0.62, "mean_longitudinal_polar_phonon_meV": 44}, "structure": {"cell": {"a": 4.203, "c": 6.247}, "sites": [["Mg", "1a", 0, 0, 0], ["Be", "1c", 0.5, 0.5, 0.5], ["Te", "2g", 0, 0.5, 0.2847]], "relaxed_in": "r²SCAN+rVV10", "starting_structure": "a calculated one from the Alexandria database"}, "ground_state": {"method": "r²SCAN+rVV10", "program": "dft", "energy_above_hull_meV_per_atom": 69, "magnetic_order": "none"}, "notes_on_the_results": {"notes": ["ε∞ is 5.93 and ε₀ is 8.19, and 1/ε∞ − 1/ε₀, as a mean over directions, is 0.0464. The longitudinal polar modes that screen most lie between 32 and 57 meV.", "Electrons, at Γ: the conductivity mass is 0.44, and α uses ⟨√m⟩² = 0.47. Summed over the polar modes, α is 0.57, and with a mean phonon of 44 meV the length √(ħ/2mω) is 13.6 Å. The polaron is bound by 25.0 meV, and its mass is 0.49. None of these numbers for the electrons counts as a value, since in r²SCAN+rVV10 another valley at a point near k = (0.45, 0.45, 0), or a flat stretch of the band, lies within 0.05 eV of their edge, and the model leaves that out.", "Holes, at Γ: the conductivity mass is 0.55, and α uses ⟨√m⟩² = 0.64, over 2 bands. Summed over the polar modes, α is 0.66, and with a mean phonon of 44 meV the length √(ħ/2mω) is 11.6 Å. The polaron is bound by 29.4 meV, and its mass is 0.62. With the band's anisotropy, the coupling is taken to add to the polaron's mass as α = 0.73 would in a round band. By direction and band, the masses run from about 0.16 to 3.6 or more, so one mass stands for them only roughly."]}, "run_times": {"this_property": ["r²SCAN+rVV10 finite-difference Γ-point phonons with their ground state (4 atoms, 150 k-points): 14 s on 16 vCPUs (AMD EPYC).", "r²SCAN DFPT permittivity and Born charges with their ground state (4 atoms, 150 k-points, further k-points of its own for the field's response): 26 s on 4 vCPUs (AMD EPYC).", "r²SCAN+rVV10 single point with band energies, 3 runs (4 atoms, 96 k-points): from 5 s (bands at 17 k-points) to 9 s (bands at 49 k-points) on 4 vCPUs (AMD EPYC), summing to 21 s.", "Together these used 6.9 vCPU-minutes."]}}